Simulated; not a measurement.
{"formula": "NaAg2Np3S8", "space_group": "R3m", "property": "electric field gradients and quadrupole couplings", "method": {"name": "r²SCAN+rVV10", "program": "dft", "known_error": "These runs use the DFT code's usual PAW data, as the ground state did."}, "notes": ["The gradients are for atoms at rest. Vzz is the tensor's principal value of largest size. A coupling is the size of eQVzz/h, for the isotope's tabulated quadrupole moment Q (Stone, IAEA, INDC(NDS)-0833, 2021). A site's number counts its element's sites in the structure's order.", "Spin–orbit coupling is left out, which can move the gradients at and beside Np. In our tests it moved some heavy elements' by next to nothing, and Bi's in Bi₂Se₃ by over half.", "The remaining notes are on the crystal's structure and ground state.", "A partly filled 5f shell has several states in r²SCAN, and a calculation can end in one that is up to 0.1 eV per atom above the lowest, with another gap and another ranking of the magnetic orders.", "The ground state's moments on neptunium are the spins alone, without the orbital moments that spin–orbit coupling brings. The real moments on neptunium, and their order, may be quite different, or they may vanish.", "r²SCAN+rVV10 can give a metal moments that are too large, or that the real one lacks, and can choose the wrong order."], "caution": "The crystal's structure or ground state is in some doubt; see the notes after the results.", "structure": {"cell": {"a": 8.17, "c": 17.919}, "sites": [["Na", "3a", 0, 0, 0], ["Ag", "3a", 0, 0, 0.2173], ["Ag", "3a", 0, 0, 0.5986], ["Np", "9b", 0.1673, 0.8327, 0.4373], ["S", "3a", 0, 0, 0.3601], ["S", "3a", 0, 0, 0.8481], ["S", "9b", 0.1492, 0.8508, 0.6899], ["S", "9b", 0.174, 0.826, 0.1805]], "relaxed_in": "r²SCAN+rVV10", "starting_structure": "a calculated one from the Alexandria database"}, "values": {"sites": {"Na": {"Vzz_1e21_V_per_m2": 0.77, "asymmetry": 0.12, "Vzz_axis": "along c (towards a neighbouring S)", "isotope": "23Na", "quadrupole_coupling_size_MHz": 1.93, "highest_NQR_line_MHz": 0.966}, "Ag1": {"Vzz_1e21_V_per_m2": 2.21, "asymmetry": 0.08}, "Ag2": {"Vzz_1e21_V_per_m2": 2.29, "asymmetry": 0.05}, "Np": {"Vzz_1e21_V_per_m2": null}, "S1": {"Vzz_1e21_V_per_m2": 2.28, "asymmetry": 0.05, "isotope": "33S", "quadrupole_coupling_size_MHz": 3.83, "highest_NQR_line_MHz": 1.92}, "S2": {"Vzz_1e21_V_per_m2": -1.07, "asymmetry": 0.14, "isotope": "33S", "quadrupole_coupling_size_MHz": 1.8, "highest_NQR_line_MHz": 0.903}, "S3": {"Vzz_1e21_V_per_m2": 7.67, "asymmetry": 0.18, "isotope": "33S", "quadrupole_coupling_size_MHz": 12.9, "highest_NQR_line_MHz": 6.47}, "S4": {"Vzz_1e21_V_per_m2": 8.24, "asymmetry": 0.29, "isotope": "33S", "quadrupole_coupling_size_MHz": 13.8, "highest_NQR_line_MHz": 7.01}}}, "ground_state": {"method": "r²SCAN+rVV10", "program": "dft", "energy_above_hull_meV_per_atom": 92, "magnetic_order": "antiferromagnetic", "kind_of_order_is_decided_in_this_method": false}, "notes_on_the_results": {"notes": ["In 10²¹ V/m², Vzz comes out as +26.1 (asymmetry 0.16) at Np. That isn't given as a value, since the f shell may be partly filled, and this calculation can't be relied on for which of its orbitals are filled.", "At Ag1, Ag2, S1, S2, S3 and S4, a coarser mesh of k-points may change the gradient by up to a quarter, or by 0.04 × 10²¹ V/m² where it is small.", "The gradients are those of the magnetic state, whose order, uneven filling of the orbitals or slight distortion can give a site a gradient or an asymmetry that the structure's symmetry forbids. Where it makes a site's atoms differ, the largest is given. Vzz runs from +23.4 to +26.1 at Np, from +4.08 to +7.67 at S3 and from +6.20 to +8.24 at S4. An NQR line leaves out the hyperfine field of that order, which would split it.", "The remaining notes are on the crystal's structure and ground state.", "The magnetic order is undecided, since the lowest states are too close to rank with confidence.", "In its magnetic order, a distortion strains the crystal by up to 2.1% and shifts atoms by up to 0.07 Å, which is averaged out in the structure that is given.", "The ground state's Fermi level lies about 0.3 eV below a gap of about 0.4 eV, with 2 holes between them for every 28 atoms. r²SCAN puts the filled 5f levels of neptunium too high and the empty ones too low, which can close a gap."]}, "run_times": {"this_property": ["r²SCAN+rVV10 single point with electric field gradients, 3 runs (28 atoms, 160 k-points, spin-polarised): 5.8 to 8.9 min each on 16 vCPUs (Intel Xeon), summing to 23 min.", "r²SCAN+rVV10 search for the lowest filling of the orbitals with electric field gradients (28 atoms, 160 k-points, spin-polarised): 27 min on 16 vCPUs (Intel Xeon).", "r²SCAN+rVV10 single point with electric field gradients on a coarser k-mesh as a check, 3 runs (28 atoms, 75 k-points, spin-polarised): 2.5 to 5.6 min each on 16 vCPUs (Intel Xeon), summing to 13 min.", "r²SCAN+rVV10 search for the lowest filling of the orbitals with electric field gradients on a coarser k-mesh as a check (28 atoms, 75 k-points, spin-polarised): 12 min on 16 vCPUs (Intel Xeon).", "Together these used 20 vCPU-hours."]}}